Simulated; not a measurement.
{"formula": "ZrRuRhAl", "space_group": "F-43m", "property": "relaxed structure and formation energy", "method": {"name": "r²SCAN", "program": "dft", "known_error": "On alloys and other crystals with few anions or none in our tests, it missed measured formation enthalpies by 0.05 eV per atom and volumes by 1.5% on average. Its competing phases and elements may have used one too. Put on one zero, their energies agreed within 0.13 meV per atom in nine of ten, but about one magnetic run in fifty ended in another state."}, "notes": ["A learned potential took the relaxation's first steps, and DFT finished it. No distortion of lower symmetry was looked for, except any that an order of spins or orbitals brings, so the crystal may be unstable against one.", "The hull is built from a list of measured and predicted phases of these elements, in the same method. Most of those were relaxed by a learned potential and then loosely by DFT, which in a few left the potential's cell as it was.", "In our tests the cohesive energies of 22 transition metals missed by 0.4 eV per atom on average, and a compound carries its elements' errors in proportion.", "Our list of phases has no other structure of this formula, so none was compared."], "caution": "Some of these results are doubtful; see the notes after them.", "structure": {"cell": {"a": 6.267}, "sites": [["Zr", "4a", 0, 0, 0], ["Ru", "4c", 0.25, 0.25, 0.25], ["Rh", "4d", 0.75, 0.75, 0.75], ["Al", "4b", 0.5, 0.5, 0.5]], "relaxed_in": "r²SCAN", "before_relaxation": {"source": "a calculated one from the Alexandria database", "space_group": "F-43m", "cell": {"a": 6.313}, "sites": [["Zr", "4a", 0, 0, 0], ["Ru", "4c", 0.25, 0.25, 0.25], ["Rh", "4d", 0.75, 0.75, 0.75], ["Al", "4b", 0.5, 0.5, 0.5]]}}, "values": {"formation_energy_eV_per_atom": -0.965, "energy_above_hull_meV_per_atom": 0, "cohesive_energy_eV_per_atom": 6.22, "band_gap_eV": 0.0, "states_at_fermi_level_per_eV_per_atom": 0.05, "unenhanced_sommerfeld_coefficient_mJ_per_K2_per_mol_of_atoms": 0.11, "density_g_per_cm3": 8.69, "volume_Å3_per_atom": 15.39, "magnetic_order": "none", "dimensions_of_bonding": 3, "is_polar": false, "nearest_neighbours_Å": {"Ru–Al": 2.71, "Zr–Rh": 2.71, "Zr–Ru": 2.71}, "neighbours": {"Zr": "4 Ru at 2.71 Å, 4 Rh at 2.71 Å and 6 Al at 3.13 Å", "Ru": "4 Zr at 2.71 Å, 4 Al at 2.71 Å and 6 Rh at 3.13 Å", "Rh": "4 Zr at 2.71 Å, 4 Al at 2.71 Å and 6 Ru at 3.13 Å", "Al": "4 Ru at 2.71 Å, 4 Rh at 2.71 Å and 6 Zr at 3.13 Å"}, "lowest_mixture_of_other_formulas": [{"formula": "ZrRu", "space_group": "Pm-3m", "share_of_atoms": 0.429, "formation_energy_eV_per_atom": -0.72, "structure_is_from": "the Materials Project"}, {"formula": "RuRh5Al6", "space_group": "Immm", "share_of_atoms": 0.429, "formation_energy_eV_per_atom": -1.133, "structure_is_by_analogy": true}, {"formula": "Rh2ZrAl", "space_group": "I4/mmm", "share_of_atoms": 0.143, "formation_energy_eV_per_atom": -1.044, "structure_is_from": "OQMD"}], "energy_above_that_mixture_meV_per_atom": -22}, "notes_on_the_results": {"notes": ["The states at the Fermi level are averaged over about 0.1 eV. Its bands overlap so little that this average may be what gives it most of them, so they and the Sommerfeld coefficient are only rough.", "The formation energy is relative to ω-Zr (lower in r²SCAN than its usual form), hcp Ru, fcc Rh and fcc Al.", "The relaxed crystal is itself among the listed phases, one from Alexandria.", "No lower state came from starting with parallel spins.", "It has no gap, as the valence and conduction bands overlap, by at least 0.08 eV.", "Its bands, in r²SCAN, touch or overlap only slightly, and that functional can close a real gap."]}, "run_times": {"relaxation_and_ground_state": ["The learned potential PET-MAD, first guess at the structure, which DFT may not use (4 atoms): 12 s on 4 vCPUs (Intel Xeon).", "r²SCAN single point, 4 runs (4 atoms): from 4 s (8×8×8 k-mesh, light settings) to 12 s (5×5×5 k-mesh, spin-polarised) on 4 vCPUs (AMD EPYC), summing to 28 s.", "r²SCAN relaxation, 2 runs (4 atoms, 4 steps): 9 s (9×9×9 k-mesh) and 12 s (15×15×15 k-mesh) on 4 vCPUs (AMD EPYC).", "r²SCAN single point with band energies, 3 runs (4 atoms, 9×9×9 k-mesh): from 7 s (bands at 8 k-points) to 10 s (bands at 132 k-points) on 4 vCPUs (AMD EPYC), summing to 26 s.", "Together these used 5.8 vCPU-minutes."]}}